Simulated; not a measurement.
{"formula": "CuAlTeS", "space_group": "Cc", "property": "Pockels effect", "method": {"name": "r²SCAN perturbation theory for χ⁽²⁾, the Raman tensors, the Born charges and the vibrations at Γ, in a clamped cell at 0 K and at low optical frequency", "program": "The DFT code for χ⁽²⁾, the Raman tensors and the refractive indices for the vibrations, the Born charges and the clamped permittivity for the crystal's structure, with our own scripts for combining those by Veithen, Gonze and Ghosez's formula", "known_error": "In our tests on ten bulk crystals with gaps over 1.5 eV in r²SCAN, a main entry was typically 16% from the measured one and 0.6 to 1.3 times it, but three or four times off against films of AlN and GaN, and other entries were rougher."}, "notes": ["r is in Voigt's notation, with x along a, y along b and z normal to both. Symmetry gives the entries that aren't listed, and all change sign in the inverted crystal.", "Each largest value is over all polarisations of the light and directions of the field. The field's sense, which isn't given, is the one that makes r positive, and its parts' signs follow that.", "A field E changes the refractive index n by −n³rE/2.", "Copper's filled 3d levels lie too high in r²SCAN, which often makes the gap far too narrow, so the electrons' response may be several times too large.", "The electrons' and the ions' parts are given for the six largest entries only.", "The values leave out spin–orbit coupling.", "The remaining notes are on the crystal's structure and ground state.", "r²SCAN puts Cu's and Ag's filled d levels too high, so such a compound's gap is typically 0.6 to 1.1 eV too narrow, and can close."], "structure": {"cell": {"a": 8.003, "b": 8.001, "c": 6.83, "beta": 124.73}, "sites": [["Cu", "4a", 0, 0.1511, 0], ["Al", "4a", 0.0449, 0.3941, 0.4986], ["Te", "4a", 0.148, 0.121, 0.7497], ["S", "4a", 0.15, 0.3788, 0.249]], "relaxed_in": "r²SCAN", "starting_structure": "a calculated one from the Open Quantum Materials Database"}, "values": {"largest_r_pm_per_V": 2.38, "largest_n3r_pm_per_V": 49.4, "largest_n3r_over_the_permittivity_along_the_field_pm_per_V": 5.07, "of_the_largest_r": {"light_polarised": "at θ = 48° from z and φ = 0° from x", "field": "at θ = 43° from z and φ = 0° from x", "electrons_part_pm_per_V": 1.58, "ions_part_pm_per_V": 0.8, "clamped_permittivity_along_the_field": 9.75, "vibrations_that_give_most": [{"frequency_cm-1": 263, "part_pm_per_V": 0.43, "kinetic_energy": "81% on S and 16% on Cu"}, {"frequency_cm-1": 146, "part_pm_per_V": 0.14, "kinetic_energy": "53% on Cu and 41% on Te"}]}, "r_pm_per_V": {"r53": 1.43, "r42": -1.17, "r51": 1.0, "r31": 0.84, "r23": -0.8, "r13": 0.72, "r62": 0.68, "r11": 0.47, "r21": 0.39, "r33": -0.21}, "electrons_parts_pm_per_V": {"r53": 1.04, "r42": -0.61, "r51": 0.44, "r31": 1.03, "r23": -0.6, "r13": 0.43}, "ions_parts_pm_per_V": {"r53": 0.4, "r42": -0.57, "r51": 0.57, "r31": -0.19, "r23": -0.2, "r13": 0.29}, "refractive_indices_for_light_polarised": {"at θ = 43° from z and φ = 180° from x": 2.731, "along b": 2.741, "at θ = 47° from z and φ = 0° from x": 2.748}}, "ground_state": {"method": "r²SCAN", "program": "dft", "energy_above_hull_meV_per_atom": 45, "magnetic_order": "none"}, "notes_on_the_results": {"notes": ["The electrons' response keeps r²SCAN's own gap, which is about 1.8 eV on its k-mesh, though a mesh can miss the band edges. The cell is clamped, as above its acoustic resonances, so the part that a piezoelectric strain adds is left out.", "The product n³r is largest for about the same light and field as r.", "The ratio of n³r to the clamped permittivity along the field is largest for about the same light and field as r.", "The structure was relaxed with older ones. The vibrations and the Born charges have the older ones too."]}, "run_times": {"this_property": ["r²SCAN DFPT Γ-point phonons, permittivity and Born charges with their ground state (8 atoms, 80 k-points, 288-point k-mesh for the density and further k-points of its own for the field's response): 86 s on 16 vCPUs (AMD EPYC).", "r²SCAN DFPT Raman tensors and χ⁽²⁾ with their ground state (8 atoms, 4×4×4 k-mesh, further k-points of its own for the field's response): 7.2 min on 16 vCPUs (Intel Xeon).", "Together these used 2.3 vCPU-hours."]}}